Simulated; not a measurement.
{"material": "PtO₂ on SnSe₂", "family": "stacked monolayers of unlike semiconductors", "design": {"first": "SnSe2", "second": "PtO2"}, "what": "The band offsets of one monolayer on another. The barrier for an electron is the second sheet's conduction edge less the first's, and for a hole the first's valence edge less the second's. Where a sheet's two faces are of different elements, the one named last faces the other sheet. A polar sheet's free structure may be given either way up. No sheet's stability was tested. Structures are Cartesian, in Å.", "method": "Each free sheet is relaxed in r²SCAN+rVV10 within its structure type, after a rough relaxation in PBEsol. Its band edges against the vacuum are HSE06's, with r²SCAN's shift by spin–orbit coupling. A slightly strained common cell, relaxed in r²SCAN+rVV10, adds the dipole that joining makes. It stands for a twisted or incommensurate stack, on which the spacing and binding depend. The sheets' mixing of states and screening of each other are left out, as are excitons, and an alloy is one ordered cell. All is in VASP, without spin polarisation.", "check_against_measurements": {"summary": "No barrier for electrons was scored against a measurement in this family. Five between dichalcogenides of Mo, W or Pt were missed by 0.07 eV on average (Baranowski 2017, Li 2021, Catanzaro 2023, Zhao 2024, Zhang 2025). The one that was found for another sheet, from MoS₂ into BN, is converted from two measurements for holes that disagree (Xing 2020, Huberich 2026), and the calculation is 1.3 eV under their mean. The barrier for holes failed its check, mostly through doubtful measurements that it missed by up to 2.8 eV, as from WSe₂ into SnS₂ (Zribi 2019). It was 0.4 to 0.5 eV too small into BN from three dichalcogenides (Ulstrup 2019, Sushko 2020, Magorrian 2022), and 0.4 too large from MoSe₂ into PbI₂ (Xiao 2020). From WS₂ into GaS it is 0.97 eV, against 0.58 for stoichiometric GaS and 0.92 for a sulphur-poor film (Lu 2021). The least change below is a guess from those misses. No binding energy was checked.", "properties": {"barrier for electrons": {"bar": "unchecked", "least_change_taken_as_resolved": "0.6 eV"}}, "failed": {"barrier for holes": "an error in a change of 1.12 eV, against a bar of 0.35 and 1.07 for predicting no change, mostly through three doubtful measurements among nine"}}, "caution": "Some of these results are doubtful; see the notes after them.", "first": {"name": "SnSe2", "formula": "SnSe2", "structure_type": "octahedra, like CdI₂", "edges_against_the_facing_vacuum_eV": {"r2SCAN": {"valence": -6.34, "conduction": -5.214}, "HSE06": {"valence": -6.574, "conduction": -5.08}, "HSE06_with_spin_orbit_shift": {"valence": -6.52, "conduction": -5.068}}, "edges_in_this_cell's_zone": ["Γ", "M"], "gap_eV": 1.452, "least_direct_gap_eV": 1.83, "vacuum_rise_from_far_to_facing_side_eV": -0.0, "before_relaxing": {"symbols": ["Se", "Sn", "Se"], "cell": [[3.7037, 0.0, 0.0], [-1.85185, 3.207498, 0.0], [0.0, 0.0, 16.922763]], "positions": [[-0.0, 2.138332, 7.0], [0.0, 0.0, 8.461381], [1.85185, 1.069166, 9.922763]]}, "relaxed": {"symbols": ["Se", "Sn", "Se"], "cell": [[3.819432, 0.0, 0.0], [-1.909716, 3.307725, 0.0], [0.0, 0.0, 17.158352]], "positions": [[-0.0, 2.20515, 7.0], [-0.0, 0.0, 8.579176], [1.909716, 1.102575, 10.158352]]}}, "second": {"name": "PtO2", "formula": "PtO2", "structure_type": "octahedra, like CdI₂", "edges_against_the_facing_vacuum_eV": {"r2SCAN": {"valence": -7.327, "conduction": -5.218}, "HSE06": {"valence": -8.311, "conduction": -4.88}, "HSE06_with_spin_orbit_shift": {"valence": -8.285, "conduction": -4.856}}, "edges_in_this_cell's_zone": ["0.32 Å⁻¹ from Γ", "0.78 Å⁻¹ from Γ"], "gap_eV": 3.429, "least_direct_gap_eV": 3.854, "vacuum_rise_from_far_to_facing_side_eV": -0.0, "before_relaxing": {"symbols": ["O", "Pt", "O"], "cell": [[2.8886, 0.0, 0.0], [-1.4443, 2.501601, 0.0], [0.0, 0.0, 16.279529]], "positions": [[-0.0, 1.667734, 7.0], [0.0, 0.0, 8.139765], [1.4443, 0.833867, 9.279529]]}, "relaxed": {"symbols": ["O", "Pt", "O"], "cell": [[3.117202, 0.0, 0.0], [-1.558601, 2.699576, 0.0], [0.0, 0.0, 15.896351]], "positions": [[-0.0, 1.799717, 7.0], [-0.0, 0.0, 7.948176], [1.558601, 0.899859, 8.896351]]}}, "alignment": "type I, with both carriers lowest in SnSe₂", "barriers_from_first_into_second_eV": {"electron": 0.404, "hole": 1.573}, "stack": {"principal_strains": [[-0.0095, -0.0095], [0.0098, 0.0098]], "spacing_A": 3.009, "rigid_binding_meV_per_A2": 15.43, "rise_of_second_sheet_by_the_dipole_eV": 0.192, "before_relaxing": {"symbols": ["Se", "Sn", "Se", "Se", "Sn", "Se", "Se", "Sn", "Se", "Se", "Sn", "Se", "Se", "Sn", "Se", "Se", "Sn", "Se", "Se", "Sn", "Se", "Se", "Sn", "Se", "Se", "Sn", "Se", "O", "Pt", "O", "O", "Pt", "O", "O", "Pt", "O", "O", "Pt", "O", "O", "Pt", "O", "O", "Pt", "O", "O", "Pt", "O", "O", "Pt", "O", "O", "Pt", "O", "O", "Pt", "O", "O", "Pt", "O", "O", "Pt", "O", "O", "Pt", "O"], "cell": [[11.349292, 0.0, 0.0], [-5.674646, 9.828775, 0.0], [0.0, 0.0, 22.042703]], "positions": [[-0.0, 2.184172, 7.0], [0.0, 0.0, 8.579176], [1.891549, 1.092086, 10.158352], [-1.891549, 5.460431, 7.0], [-1.891549, 3.276258, 8.579176], [-0.0, 4.368345, 10.158352], [-3.783098, 8.736689, 7.0], [-3.783098, 6.552517, 8.579176], [-1.891549, 7.644603, 10.158352], [3.783097, 2.184172, 7.0], [3.783097, 0.0, 8.579176], [5.674646, 1.092086, 10.158352], [1.891549, 5.460431, 7.0], [1.891549, 3.276258, 8.579176], [3.783097, 4.368345, 10.158352], [-0.0, 8.736689, 7.0], [-0.0, 6.552517, 8.579176], [1.891549, 7.644603, 10.158352], [7.566195, 2.184172, 7.0], [7.566195, 0.0, 8.579176], [9.457744, 1.092086, 10.158352], [5.674646, 5.460431, 7.0], [5.674646, 3.276258, 8.579176], [7.566195, 4.368345, 10.158352], [3.783097, 8.736689, 7.0], [3.783097, 6.552517, 8.579176], [5.674646, 7.644603, 10.158352], [8.167203, 1.17808, 15.042703], [9.476736, 2.438179, 14.094527], [7.730691, 2.942218, 13.146352], [5.984646, 3.446259, 15.042703], [7.29418, 4.706358, 14.094527], [5.548135, 5.210397, 13.146352], [5.111624, 0.42202, 15.042703], [6.421157, 1.682119, 14.094527], [4.675112, 2.186159, 13.146352], [3.80209, 5.714438, 15.042703], [5.111623, 6.974537, 14.094527], [3.365578, 7.478576, 13.146352], [2.929068, 2.690199, 15.042703], [4.238601, 3.950298, 14.094527], [2.492556, 4.454338, 13.146352], [-3.618601, 9.494736, 15.042703], [3.365579, 0.92606, 14.094527], [1.619533, 1.430099, 13.146352], [1.619534, 7.982616, 15.042703], [2.929067, 9.242716, 14.094527], [1.183022, 9.746755, 13.146352], [0.746511, 4.958378, 15.042703], [2.056045, 6.218477, 14.094527], [0.31, 6.722517, 13.146352], [-0.126511, 1.934139, 15.042703], [1.183022, 3.194239, 14.094527], [-0.563023, 3.698278, 13.146352], [4.675112, 8.738676, 15.042703], [0.31, 0.17, 14.094527], [9.913247, 0.67404, 13.146352], [-1.436045, 7.226557, 15.042703], [-0.126511, 8.486656, 14.094527], [-1.872557, 8.990695, 13.146352], [9.040225, 4.202318, 15.042703], [-0.999534, 5.462417, 14.094527], [-2.745579, 5.966457, 13.146352], [6.857669, 6.470497, 15.042703], [-3.18209, 7.730596, 14.094527], [6.421157, 8.234636, 13.146352]]}, "relaxed": {"symbols": ["Se", "Sn", "Se", "Se", "Sn", "Se", "Se", "Sn", "Se", "Se", "Sn", "Se", "Se", "Sn", "Se", "Se", "Sn", "Se", "Se", "Sn", "Se", "Se", "Sn", "Se", "Se", "Sn", "Se", "O", "Pt", "O", "O", "Pt", "O", "O", "Pt", "O", "O", "Pt", "O", "O", "Pt", "O", "O", "Pt", "O", "O", "Pt", "O", "O", "Pt", "O", "O", "Pt", "O", "O", "Pt", "O", "O", "Pt", "O", "O", "Pt", "O", "O", "Pt", "O"], "cell": [[11.349292, 0.0, 0.0], [-5.674646, 9.828775, 0.0], [0.0, 0.0, 22.053443]], "positions": [[0.00038, 2.184609, 7.000763], [0.000109, -0.000871, 8.587451], [1.894532, 1.086587, 10.174331], [-1.890911, 5.458956, 7.000488], [9.456258, 3.27628, 8.589221], [0.005151, 4.373172, 10.179386], [-3.78323, 8.734384, 7.000478], [7.566972, 6.550582, 8.590902], [-1.892094, 7.642197, 10.18402], [3.783024, 2.184677, 7.000369], [3.783409, -0.000489, 8.589933], [5.677022, 1.090557, 10.184038], [1.89374, 5.461877, 7.000518], [1.892632, 3.278171, 8.588724], [3.786695, 4.365408, 10.183146], [-0.000926, 8.73652, 7.000818], [0.000511, 6.552656, 8.591422], [1.888982, 7.645276, 10.184985], [7.563969, 2.185071, 7.000158], [7.564408, 0.000268, 8.590587], [9.454274, 1.097966, 10.176213], [5.67527, 5.460266, 7.0], [5.674058, 3.276975, 8.591485], [7.566196, 4.372595, 10.183922], [3.782498, 8.737826, 7.00066], [3.784138, 6.553048, 8.591024], [5.667063, 7.641476, 10.180017], [8.16341, 1.175713, 15.050103], [9.475304, 2.437482, 14.123179], [7.731221, 2.938858, 13.18762], [5.984498, 3.445921, 15.048005], [7.294315, 4.706054, 14.115375], [5.549436, 5.210799, 13.184459], [5.113258, 0.420682, 15.047397], [6.42054, 1.681497, 14.115577], [4.672879, 2.18931, 13.186683], [3.801326, 5.715351, 15.048259], [5.112132, 6.973805, 14.118245], [3.369653, 7.477602, 13.186959], [2.930739, 2.69273, 15.050678], [4.238712, 3.95099, 14.116517], [2.48788, 4.454235, 13.18916], [-3.614592, 9.493025, 15.051346], [3.366499, 0.926738, 14.120784], [1.616944, 1.434049, 13.201311], [1.617579, 7.981518, 15.047619], [2.928781, 9.241145, 14.120074], [1.185869, 9.745929, 13.185204], [0.745433, 4.963505, 15.049668], [2.055478, 6.218865, 14.115506], [0.307996, 6.721027, 13.184113], [-0.127951, 1.934942, 15.053443], [1.182105, 3.195975, 14.125204], [-0.567159, 3.693684, 13.194811], [4.674638, 8.73539, 15.051182], [0.311062, 0.169343, 14.126779], [9.917393, 0.670757, 13.198621], [-1.43367, 7.227304, 15.047445], [-0.125995, 8.486378, 14.114465], [-1.873132, 8.995445, 13.187896], [-2.310735, 4.203853, 15.049325], [-1.000334, 5.463184, 14.117239], [-2.746265, 5.965772, 13.184735], [6.859693, 6.469057, 15.048495], [-3.180874, 7.730316, 14.117983], [6.425119, 8.237763, 13.193669]]}}, "notes_on_the_results": {"warnings": ["One barrier is too near zero for this method to settle the type of alignment."]}, "run_times": ["r²SCAN+rVV10 relaxation of a free sheet in VASP, on 8×8 k-points (3 atoms): 211 s on 16 vCPUs (AMD EPYC).", "r²SCAN and HSE06 bands of a free sheet in VASP, on 12×12 k-points (3 atoms): 139 s on 16 vCPUs (Intel Xeon).", "r²SCAN bands of a free sheet with spin–orbit coupling in VASP, on 24×24 k-points (3 atoms): 206 s on 16 vCPUs (AMD EPYC).", "r²SCAN+rVV10 relaxation of a free sheet in VASP, on 10×10 k-points (3 atoms): 198 s on 16 vCPUs (Intel Xeon).", "r²SCAN and HSE06 bands of a free sheet in VASP, on 18×18 k-points (3 atoms): 1,170 s on 16 vCPUs (Intel Xeon).", "r²SCAN bands of a free sheet with spin–orbit coupling in VASP, on 36×36 k-points (3 atoms): 589 s on 16 vCPUs (AMD EPYC).", "r²SCAN+rVV10 search for the stack's spacing in VASP, on 2×2 k-points (66 atoms): 477 s on 16 vCPUs (AMD EPYC).", "r²SCAN+rVV10 relaxation of the stack in VASP, on 2×2 k-points (66 atoms): 2,991 s on 16 vCPUs (Intel Xeon).", "r²SCAN+rVV10 energy and dipole of the stack in VASP, on 2×2 k-points (66 atoms): 591 s on 16 vCPUs (Intel Xeon).", "r²SCAN+rVV10 energy and dipole of the stack's lower sheet in VASP, on 2×2 k-points (27 atoms): 660 s on 16 vCPUs (Intel Xeon).", "r²SCAN+rVV10 energy and dipole of the stack's upper sheet in VASP, on 2×2 k-points (39 atoms): 351 s on 16 vCPUs (AMD EPYC)."]}